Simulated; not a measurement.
{"formula": "AgP2", "space_group": "P2_1/c", "property": "Seebeck coefficient against doping and temperature", "of": {"carriers": "electrons"}, "method": {"name": "Boltzmann equation at a constant relaxation time, on HSE06's bands with spin–orbit coupling, as our own script fitted them to its levels and r²SCAN's", "program": "The DFT code and BoltzTraP2 26.3.1", "known_error": "In our tests on 16 doped crystals with gaps under 1 eV in r²SCAN, it missed 66 measured coefficients by 20 μV/K in the median, and nine in ten by under 70."}, "notes": ["BoltzTraP2 interpolated the bands from 449 k-points that symmetry leaves distinct, and misses further points near the edges by about 4 meV.", "Each mass is that of one parabolic band with as many electrons and the same conductivity or Seebeck coefficient.", "The values without an axis are for grains of all orientations side by side. In so low a symmetry the axes are the conductivity's principal ones, which are found anew at each doping and temperature.", "While one sign of carrier conducts, the coefficient depends on how the relaxation time changes with energy, and not on its length. The second set of values has scattering in proportion to the density of states, which in doped crystals missed measurements by more, nearly always falling short, and sometimes had the wrong sign.", "Doping only moves the Fermi level in the static crystal's bands, which is crude at 10²¹ per cm³. Phonon drag and polarons are left out, and whether the crystal can be so doped or so heated isn't calculated."], "caution": "Some of these results are doubtful; see the notes after them.", "values": {"net_doping_per_cm3": [1e+18, 1e+19, 1e+20, 1e+21], "seebeck_coefficient_microvolt_per_K": {"300 K": [-436, -244, -96, -59], "600 K": [-557, -362, -193, -105], "900 K": [-653, -458, -276, -146]}, "seebeck_coefficient_with_scattering_by_density_of_states_microvolt_per_K": {"300 K": [-378, -189, -36, 9], "600 K": [-468, -272, -92, 4], "900 K": [-532, -338, -150, -23]}, "seebeck_coefficient_by_axis_microvolt_per_K": {"best conducting": {"300 K": [-435, -243, -103, -57], "600 K": [-567, -372, -203, -101], "900 K": [-659, -465, -280, -141]}, "second": {"300 K": [-440, -248, -94, -65], "600 K": [-556, -361, -192, -113], "900 K": [-655, -462, -280, -153]}, "third": {"300 K": [-435, -242, -90, -57], "600 K": [-547, -352, -180, -103], "900 K": [-642, -447, -264, -143]}}, "conductivity_over_relaxation_time_1e18_per_ohm_m_s": {"300 K": [0.068, 0.67, 6.0, 38], "600 K": [0.058, 0.57, 5.2, 35], "900 K": [0.046, 0.45, 4.3, 32]}, "conductivity_over_relaxation_time_by_axis_1e18_per_ohm_m_s": {"best conducting": {"300 K": [0.069, 0.68, 6.4, 48], "600 K": [0.061, 0.61, 5.7, 42], "900 K": [0.051, 0.51, 4.8, 38]}, "second": {"300 K": [0.068, 0.68, 6.1, 38], "600 K": [0.058, 0.57, 5.2, 36], "900 K": [0.046, 0.46, 4.3, 33]}, "third": {"300 K": [0.065, 0.64, 5.7, 29], "600 K": [0.053, 0.52, 4.6, 27], "900 K": [0.04, 0.4, 3.7, 26]}}, "undoped_seebeck_coefficient_microvolt_per_K": {"600 K": 74, "900 K": 86}, "undoped_seebeck_coefficient_with_scattering_by_density_of_states_microvolt_per_K": {"600 K": 321, "900 K": 274}, "undoped_seebeck_coefficient_by_axis_microvolt_per_K": {"best conducting": {"600 K": 266, "900 K": 200}, "second": {"600 K": 184, "900 K": 130}, "third": {"600 K": -527, "900 K": -215}}, "undoped_conductivity_over_relaxation_time_1e18_per_ohm_m_s": {"600 K": 3e-05, "900 K": 0.0033}, "undoped_conductivity_over_relaxation_time_by_axis_1e18_per_ohm_m_s": {"best conducting": {"600 K": 3.7e-05, "900 K": 0.004}, "second": {"600 K": 3.6e-05, "900 K": 0.0039}, "third": {"600 K": 1.8e-05, "900 K": 0.0021}}, "undoped_carriers_of_each_sign_per_cm3": {"600 K": 250000000000000.0, "900 K": 3.2e+16}, "fermi_level_above_the_conduction_band_bottom_eV": {"300 K": [-0.06, 0.0, 0.11, 0.3], "600 K": [-0.2, -0.07, 0.07, 0.28], "900 K": [-0.37, -0.19, 0.0, 0.24]}, "conductivity_mass_in_electron_masses": {"300 K": [0.42, 0.42, 0.47, 0.74], "600 K": [0.49, 0.49, 0.54, 0.8], "900 K": [0.62, 0.62, 0.66, 0.88]}, "seebeck_mass_in_electron_masses": {"300 K": [0.64, 0.65, 0.74, 2.0], "600 K": [0.82, 0.83, 0.97, 1.9], "900 K": [1.2, 1.2, 1.3, 2.0]}, "highest_power_factor_over_relaxation_time_1e10_W_per_m_K2_s": {"300 K": 13, "600 K": 39, "900 K": 68}, "doping_at_that_power_factor_per_cm3": {"300 K": 1e+21, "600 K": 1e+21, "900 K": 1e+21}, "seebeck_coefficient_at_that_power_factor_microvolt_per_K": {"300 K": -59, "600 K": -105, "900 K": -146}, "with_a_coefficient_of_at_least_100_microvolt_per_K": {"highest_power_factor_over_relaxation_time_1e10_W_per_m_K2_s": {"300 K": 5.5}, "doping_at_that_power_factor_per_cm3": {"300 K": 9e+19}, "seebeck_coefficient_at_that_power_factor_microvolt_per_K": {"300 K": -101}}, "gap_of_these_bands_eV": 1.23}, "structure": {"cell": {"a": 6.212, "b": 5.083, "c": 7.842, "beta": 113.36}, "sites": [["Ag", "4e", 0.142, 0.0494, 0.4016], ["P", "4e", 0.276, 0.7298, 0.6998], ["P", "4e", 0.4114, 0.0942, 0.0843]], "relaxed_in": "r²SCAN", "starting_structure": "a measured one from the Crystallography Open Database"}, "ground_state": {"method": "r²SCAN", "program": "dft", "energy_above_hull_meV_per_atom": 0, "magnetic_order": "none"}, "notes_on_the_results": {"notes": ["The bands are r²SCAN's, corrected by a fit to HSE06's own levels at 41 k-points. Near the edges the fit misses a point that is left out of it by about 5 meV, on average.", "The bands have a gap of 1.23 eV, against a gap of 0.81 eV in r²SCAN with spin–orbit coupling.", "Within 0.3 eV of their bottom, the conduction bands have minima at a point near k = (0.08, 0, 0.2) (2 valleys), at the zone-boundary point k = (0.5, 0, 0) (one valley, 0.13 eV higher), at a point near k = (0.11, 0.21, −0.44) (4 valleys, 0.23 eV higher), at a point near k = (0.35, 0.43, 0.27) (4 valleys, 0.28 eV higher) and further off at other points. Here k is in the reciprocal axes of the conventional cell. Valleys with a barrier of under 15 meV between them count as one.", "The undoped values hang on the gap, and the coefficient above all on the assumption that electrons and holes have the same relaxation time. At 600 and 900 K they hold only for a perfect crystal, since a real one's defects can outnumber so few carriers. At 600 K the coefficient can be tens of μV/K off, since the sums count no state over 18 kT from the Fermi level. At 300 K the gap is too wide for the sums to give them.", "The highest power factor is sought among the dopings of 10¹⁷ to 10²¹ per cm³ that give the coefficient the carriers' own sign, and leave the Fermi level within 0.5 eV of the gap. At 300, 600 and 900 K it is still rising at one of those limits. At 300 K its coefficient is under 100 μV/K in size, so the carriers' own conduction of heat would leave a poor thermoelectric.", "The remaining notes are on the crystal's structure and ground state.", "At its size, the gap in r²SCAN is typically 20 to 40% too narrow, by our tests, and can be under half the real one."]}, "run_times": {"this_property": ["r²SCAN+SOC single point with band energies, 8 runs (12 atoms, 72 k-points): from 11 s (bands at 11 k-points) to 33 s (bands at 95 k-points) on 16 vCPUs (AMD EPYC), summing to 3.1 min.", "Gaussian-process model of a hybrid's correction to the bands, 3 runs: 1 s each on 4 vCPUs (Intel Xeon), summing to 3 s.", "HSE06+SOC single point with band energies, 2 runs (12 atoms, 24 k-points, light settings): 2.0 min (bands at 18 k-points) and 2.1 min (bands at 12 k-points) on 16 vCPUs (AMD EPYC).", "BoltzTraP2, band interpolation and Boltzmann transport (12 atoms, 8 bands, 449 irreducible k-points): 5 s on 4 vCPUs (Intel Xeon).", "BoltzTraP2, band interpolation and search for valleys (12 atoms, 8 bands, 449 irreducible k-points): 3 s on 4 vCPUs (Intel Xeon).", "Together these used 1.9 vCPU-hours."]}}